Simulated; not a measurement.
{"formula": "Sr2Zr7O16", "space_group": "R-3", "property": "quasiparticle band gap", "method": {"name": "G₀W₀ from r²SCAN, without phonons or spin–orbit coupling, but for the values that name the coupling", "program": "dft", "known_error": "In our tests on 47 oxides of early transition metals, G₀W₀ from r²SCAN was nearly always too wide: by 0.3 eV on average against ten band gaps, and by 1.2 against 37 edges of absorption. With Ti, V or Cr that is probably partly because our basis is incomplete."}, "notes": ["For the gap with spin–orbit coupling, each band edge is moved as the coupling moves it in r²SCAN.", "Excitons absorb light below this gap: by some tens of meV in a covalent semiconductor, by up to several tenths of an eV in an oxide, and by 1 to 4 eV where molecular ions or separate groups, such as NO₂⁻ or VO₄³⁻, hold them.", "The DFT code gives the quasiparticle levels, and our own scripts extrapolate them in plane waves and k-points and interpolate them onto a denser mesh of k-points.", "Coordinates of k are in the reciprocal axes of the conventional cell."], "structure": {"cell": {"a": 6.417, "c": 26.833}, "sites": [["Sr", "6c", 0, 0, 0.3335], ["Zr", "3a", 0, 0, 0], ["Zr", "18f", 0.0015, 0.3715, 0.885], ["O", "6c", 0, 0, 0.2367], ["O", "6c", 0, 0, 0.4283], ["O", "18f", 0.0057, 0.2802, 0.9577], ["O", "18f", 0.0135, 0.2898, 0.1367]], "relaxed_in": "r²SCAN", "starting_structure": "a calculated one from the Materials Project"}, "values": {"band_gap_eV": 6.13, "gap_type": "indirect", "valence_top_at": "zone-boundary point k = (0, 0, 1.5)", "conduction_bottom_at": "zone-boundary point k = (0, 0.5, 1)", "least_direct_gap_eV": 6.27, "least_direct_gap_at": "near k = (0.05, 0.15, 1.11)", "numerical_error_eV": 0.08, "quasiparticle_weight_at_valence_top": 0.76, "quasiparticle_weight_at_conduction_bottom": 0.81, "gap_between_the_same_states_in_r²SCAN_eV": 4.59, "gap_between_the_same_states_with_bare_exchange_eV": 15.1, "band_gap_with_spin_orbit_eV": 6.13, "least_direct_gap_with_spin_orbit_eV": 6.27}, "ground_state": {"method": "r²SCAN", "program": "dft", "energy_above_hull_meV_per_atom": 0, "band_gap_eV": 4.58, "magnetic_order": "none"}, "notes_on_the_results": {"notes": ["On 25 k-points, with the screening and the empty bands cut off at 100 eV, G₀W₀'s gap is an unconverged 5.82 eV. Extrapolating the mesh, from 8 and 25 points, changes that by −0.01 eV. Extrapolating the basis, by runs with harder PAW files and cutoffs of up to 260 eV on a coarser mesh, and by a remainder that is fitted to higher cutoffs in small cells, changes it by +0.31 eV. An edge lies between the mesh's points, where the correction is interpolated. The numerical error is about ±0.08 eV, mostly from the basis.", "Spin–orbit coupling changes r²SCAN's gap by under 0.02 eV."]}, "run_times": {"this_property": ["G₀W₀@r²SCAN quasiparticle energies with their ground state, 3 runs (25 atoms): from 33 s (4 k-points, 824 bands, 100 eV screening cutoff) to 96 s (2×2×2 k-mesh, 824 bands, 100 eV screening cutoff) on 4 vCPUs (Intel Xeon), summing to 3.4 min.", "G₀W₀@r²SCAN quasiparticle energies with their ground state, 2 runs (25 atoms): 37 s (4 k-points, 1,635 bands, 165 eV screening cutoff) and 45 s (25 k-points, 824 bands, 100 eV screening cutoff) on 16 vCPUs (Intel Xeon).", "G₀W₀@r²SCAN quasiparticle energies with their ground state (25 atoms, 4 k-points, 3,137 bands, 260 eV screening cutoff): 51 s on 60 vCPUs (Intel Xeon).", "r²SCAN single point with band energies, 2 runs (25 atoms, 32 k-points): 14 s (bands at 3 k-points) and 16 s (bands at 4 k-points) on 4 vCPUs (Intel Xeon).", "r²SCAN+SOC single point with band energies (25 atoms, 32 k-points, with a search for the band edges over many further k-points): 28 s on 16 vCPUs (Intel Xeon).", "Together these used 96 vCPU-minutes."]}}